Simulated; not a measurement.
{"formula": "P2S7", "space_group": "P2_1/c", "property": "point defect", "of": {"defect": "F on S's site", "site": ["S", "4e", 0.4476, 0.0969, 0.6187]}, "method": {"name": "HSE06 supercell at one k-point, with the atoms held where r²SCAN+rVV10 left them after a search in PBEsol, and corrected for its size", "program": "VASP 6.6.1, with our DFT code for the band gap and the permittivities, and pydefect 0.10.1 for the correction"}, "notes": ["Only the nearest neighbours are listed, so longer bonds may be left out.", "The remaining notes are on the crystal's structure and ground state.", "The gap in r²SCAN+rVV10 is typically 20 to 30% too narrow, by our tests."], "caution": "Some of these results are doubtful; see the notes after them.", "values": {"host_band_gap_eV": 2.96, "stable_charges": [1, -1], "transition_levels": [{"charges": "+1/-1", "above_valence_band_eV": 1.76, "below_conduction_band_eV": 1.21}]}, "structure": {"cell": {"a": 6.506, "b": 10.755, "c": 12.64, "beta": 93.64}, "sites": [["P", "4e", 0.02, 0.1824, 0.1005], ["P", "4e", 0.3432, 0.7059, 0.8197], ["S", "4e", 0.0325, 0.6461, 0.8224], ["S", "4e", 0.0766, 0.2204, 0.9414], ["S", "4e", 0.1533, 0.6571, 0.1058], ["S", "4e", 0.2336, 0.0708, 0.1548], ["S", "4e", 0.2875, 0.6205, 0.3942], ["S", "4e", 0.404, 0.7404, 0.6605], ["S", "4e", 0.4476, 0.0969, 0.6187]], "relaxed_in": "r²SCAN+rVV10", "starting_structure": "a calculated one from the Materials Project"}, "ground_state": {"method": "r²SCAN+rVV10", "program": "our DFT code", "energy_above_hull_meV_per_atom": 0, "magnetic_order": "none"}, "notes_on_the_results": {"notes": ["Charges from +1 to −1 were calculated, in a supercell of 72 atoms whose images lie 12.6 Å apart. There, at one mean-value k-point, away from Γ, VASP relaxed 13 defect structures with PBEsol, and then, with r²SCAN+rVV10, the best at each charge that the defect held. A relaxation stops, often at its first step in the second functional, once it is predicted to gain under 4 meV more in the first or 8 meV in the second, and that gain is counted. One that runs out of steps may have up to 50 meV left. The size correction (after Kumagai and Oba) uses a static permittivity of 4.6 to 6.9 by axis. Of three sites it is on the one that is lowest at a charge of +1, by 1.00 and 1.09 eV in PBEsol. Its other charges were started only there, and on another site its levels may differ. Of the seven sites that S has, only three were calculated.", "VASP then ran HSE06 on three of the defect's structures and on the perfect cell, with the atoms held. Those are the states that were stable in r²SCAN or might become so, and the hybrid hasn't tested any other charge. The valence-band top is the perfect cell's highest level, moved by r²SCAN's step from its k-point to the true top, and the gap of 3.0 eV is HSE06's by our DFT code.", "As the Fermi level rises through the gap, the defect's charge goes from +1 to −1. (+1/−1) lies 1.76 eV above the valence-band top and 1.21 eV below the conduction-band bottom. It takes more than one electron at once (negative U), and there the charge 0 lies 0.15 eV higher.", "Counting from the valence-band top, the study from r²SCAN+rVV10's energies, in the same gap, has (+1/−1) at 1.64 eV.", "At a charge of +1, it has 1 P at 1.57 Å, where S had 1 P at 1.92 Å, and lies 0.7 Å off the site. At a charge of −1, it has 1 P at 1.67 Å, where S had 1 P at 1.92 Å, and lies 1.1 Å off the site.", "At a charge of +1, HSE06 leaves a force of 0.7 eV/Å, net of any in the perfect cell, on an atom, so that state might gain up to some tenths of an eV by relaxing.", "HSE06 often makes so wide a gap too narrow, by a few tenths of an eV or, in the widest, by over 2 eV, so levels may lie further from one edge or both than is given, and one just inside the true gap may be missed."], "on_the_method": {"known_error": "Twenty donors' levels were 0.13 eV from measured ones on average, but the eight deeper than 0.1 eV were 0.3 off and the worst 1.2."}}, "run_times": {"this_property": ["Our DFT code, r²SCAN single point (36 atoms, 12 k-points): 14 s on 4 vCPUs (AMD EPYC).", "Our DFT code, r²SCAN single point (36 atoms, 54 k-points): 11 s on 16 vCPUs (AMD EPYC).", "Our DFT code, r²SCAN single point with band energies, 3 runs (36 atoms, 12 k-points): from 10 s (bands at 9 k-points) to 25 s (bands at 61 k-points) on 16 vCPUs (AMD EPYC), summing to 51 s.", "Our DFT code, HSE06 single point with band energies (36 atoms, 8 k-points, bands at 2 k-points): 2.9 min on 32 vCPUs (AMD EPYC).", "Our DFT code, r²SCAN single point with band energies (36 atoms, 24 k-points, bands at 4 k-points): 12 s on 16 vCPUs (AMD EPYC).", "Our DFT code, r²SCAN DFPT Γ-point phonons, permittivity and Born charges with their ground state (36 atoms, 24 k-points, further k-points of its own for the field's response): 3.0 min on 16 vCPUs (AMD EPYC).", "pydefect, finite-size charge corrections, 14 runs: 2 to 3 s each on 4 vCPUs (AMD EPYC), summing to 37 s.", "Its runs, timed or not, include those on the perfect crystal, and the semilocal search for the defect's structures."]}}